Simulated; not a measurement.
{"formula": "Gd3ONTe2", "space_group": "Pnma", "property": "band gap and magnetic moments under pressure", "method": {"name": "r²SCAN, from cells of slightly less and more volume with the shape and atoms relaxed, at 0 K", "program": "dft", "known_error": "In our tests of r²SCAN on nine mostly stiff crystals without moments, the gap's dE/d ln V was on average 1.0 eV from the measured one and its dE/dP 7 meV per GPa, though a soft crystal's error per GPa can be many times that, and those tests say nothing of a magnet's slopes."}, "notes": ["The slopes leave out spin–orbit coupling, which can change them.", "The remaining notes are on the crystal's structure and ground state.", "The gap in r²SCAN is typically 20 to 30% too narrow, by our tests.", "r²SCAN can choose the wrong magnetic order, or give one to a crystal that really has none."], "caution": "Some of these results are doubtful; see the notes after them.", "values": {"gap_slope_with_pressure_meV_per_GPa": -12.1, "gap_slope_with_log_volume_eV": 0.77, "least_direct_gap_slope_with_log_volume_eV": 0.85, "log_moment_slope_with_log_volume": 0.01, "hydrostatic_bulk_modulus_GPa": 63.3}, "structure": {"cell": {"a": 13.458, "b": 4.096, "c": 12.21}, "sites": [["Gd", "4c", 0.0223, 0.25, 0.1208], ["Gd", "4c", 0.189, 0.25, 0.8526], ["Gd", "4c", 0.3949, 0.25, 0.1154], ["O", "4c", 0.0404, 0.25, 0.9333], ["N", "4c", 0.3697, 0.25, 0.2894], ["Te", "4c", 0.2722, 0.25, 0.5726], ["Te", "4c", 0.4337, 0.25, 0.848]], "relaxed_in": "r²SCAN", "starting_structure": "a calculated one from the Materials Project"}, "ground_state": {"method": "r²SCAN", "program": "dft", "energy_above_hull_meV_per_atom": 0, "band_gap_eV": 1.32, "band_gap_with_spin_orbit_eV": 1.25, "magnetic_order": "antiferromagnetic"}, "notes_on_the_results": {"notes": ["With 2% less and more volume (steps of 0.02 in ln V), and the shape and atoms relaxed, in the same magnetic order, the pressure changes by +1.33 and −1.20 GPa, which is a bulk modulus of 63.3 GPa. Each 1% of volume changes a by 0.37%, b by 0.27% and c by 0.36%.", "The r²SCAN gap changes by −16 meV when squeezed and by +15 meV when stretched, so dE/d ln V is 0.77 eV and dE/dP is −12.1 meV per GPa.", "The least direct gap changes by −17 meV when squeezed and by +17 meV when stretched, so its dE/d ln V is 0.85 eV and its dE/dP is −13.4 meV per GPa.", "The integral of the spin density's size, which is 3.05 μB per atom, changes by −0.02% when squeezed and by +0.02% when stretched, so d ln m/d ln V is 0.01.", "A slope of under 1 eV in the volume is within the method's error, so even its sign is unsure."]}, "run_times": {"this_property": ["r²SCAN relaxation in a fixed cell, 6 runs (28 atoms, 81 k-points, spin-polarised): from 2.0 min (3 steps) to 3.6 min (5 steps) on 16 vCPUs, summing to 17 min.", "r²SCAN single point with band energies, 3 runs (28 atoms, 81 k-points, bands at 15 k-points, spin-polarised): 66 to 86 s each on 16 vCPUs, summing to 3.7 min.", "Together these used 5.4 vCPU-hours."]}}